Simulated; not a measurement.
{"formula": "Ba12V4O19", "space_group": "C2/m", "property": "magnetic ground state among collinear orders", "method": {"name": "r²SCAN", "program": "dft", "known_error": "On oxides and halides that come out as metals without a U in our tests, it told rightly whether a magnet has a net moment or is an antiferromagnet in 25 of 44, and gave moments to 32 of 38 that have no magnetic order. Its competing phases and elements may have used any of our builds. Put on one zero, their energies agreed within 0.13 meV per atom in nine of ten, but about one magnetic run in fifty ended in another state."}, "notes": ["The moments are spins alone, and a site's is that within a sphere whose radius is about 0.4 of its atom's shortest bond.", "The polarisation is averaged over about 0.1 eV.", "Without a U, r²SCAN can turn an insulating oxide or halide with moments into a metal.", "r²SCAN can give a metal moments that are too large, or that the real one lacks, and can choose the wrong order."], "caution": "Some of these results are doubtful; see the notes after them.", "values": {"magnetic_order": "ferromagnetic", "kind_of_order_is_decided_in_this_method": false, "net_moment_μB_per_formula_unit": 4.0, "magnetisation_T": 0.074, "site_moments_μB": {"V": 0.85}, "spin_polarisation_at_fermi_level_percent": 100, "whole_band_gap_of_the_insulating_spin_eV": 0.75, "list_of_orders": [{"order": "parallel spins", "energy_meV_per_magnetic_atom": 0}, {"order": "spins opposed in none of the V–V pairs at 5.08 Å, none at 5.12 Å and all at 5.20 Å", "energy_meV_per_magnetic_atom": 1.6}, {"order": "spins opposed in all of the V–V pairs at 5.08 Å, none at 5.12 Å and all at 5.20 Å", "energy_meV_per_magnetic_atom": 5.0}, {"order": "spins opposed in all of the V–V pairs at 5.08 Å, all at 5.12 Å and none at 5.20 Å", "energy_meV_per_magnetic_atom": 7.4}]}, "structure": {"cell": {"a": 10.249, "b": 11.905, "c": 10.278, "beta": 89.77}, "sites": [["Ba", "4g", 0, 0.245, 0], ["Ba", "4h", 0, 0.2385, 0.5], ["Ba", "4i", 0.0743, 0, 0.7535], ["Ba", "4i", 0.2427, 0, 0.427], ["Ba", "4i", 0.2485, 0, 0.0727], ["Ba", "4i", 0.4284, 0, 0.7604], ["V", "8j", 0.2492, 0.2499, 0.2529], ["O", "2a", 0, 0, 0], ["O", "2b", 0, 0.5, 0], ["O", "2c", 0, 0, 0.5], ["O", "8j", 0.1128, 0.1535, 0.2477], ["O", "8j", 0.1137, 0.3454, 0.7349], ["O", "8j", 0.2459, 0.3479, 0.3874], ["O", "8j", 0.2476, 0.3434, 0.114]], "relaxed_in": "r²SCAN", "starting_structure": "a calculated one from the Materials Project"}, "ground_state": {"method": "r²SCAN", "program": "dft", "energy_above_hull_meV_per_atom": 16}, "notes_on_the_results": {"notes": ["By their coarse meshes of k-points, the list's energies can be several meV off.", "The magnetic order is undecided, since the lowest states are too close to rank with confidence. One of them has a net moment of 0.5 μB per formula unit, and the values are for another.", "This is the lowest state found from 18 collinear starts. The list's distances and energies, per V, are from rougher runs with fewer k-points, on the structure relaxed from parallel spins. With the two compared states relaxed and with the full k-points, the best other state (spins opposed in all of the pairs at 5.08 Å, none at 5.12 Å and all at 5.20 Å) lies 1.1 meV per V higher. The list leaves out further states, from +9.0 up.", "It is a half-metal, with its gap in the minority spin."]}}